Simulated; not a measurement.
{"formula": "BaAsS2", "space_group": "P2_1/c", "property": "spin–orbit splittings at the band edges", "method": {"name": "r²SCAN with spin–orbit coupling", "program": "dft", "known_error": "In our tests on 11 semiconductors with no atom heavier than tellurium, r²SCAN's split-off energies were typically 5% under the measured ones (in Carrier and Wei, arXiv:cond-mat/0403409), while its gaps are usually too narrow, and its spin splittings have had only one test against measurement (Sakano et al., arXiv:1205.3005)."}, "notes": ["The bands, and so the gap, were made self-consistent with spin–orbit coupling, with no atom moved.", "The crystal has an inversion, which with time reversal keeps every level twofold, so no band's spins are split.", "Coordinates of k are in the reciprocal axes of the conventional cell.", "The remaining notes are on the crystal's structure and ground state.", "The gap in r²SCAN+rVV10 is typically 20 to 30% too narrow, by our tests."], "structure": {"cell": {"a": 5.675, "b": 8.088, "c": 9.677, "beta": 95.41}, "sites": [["Ba", "4e", 0.1176, 0.0357, 0.2684], ["As", "4e", 0.4768, 0.1534, 0.9713], ["S", "4e", 0.135, 0.724, 0.5059], ["S", "4e", 0.3893, 0.1255, 0.742]], "relaxed_in": "r²SCAN+rVV10", "starting_structure": "a calculated one from the Alexandria database"}, "values": {"r²SCAN_gap_without_the_coupling_eV": 1.55, "r²SCAN_gap_with_the_coupling_eV": 1.54, "valence_top_at": "zone-boundary point k = (0.5, 0.5, −0.5)", "conduction_bottom_at": "near k = (0.5, 0.37, 0)", "valence_spin_splitting_meV": 0, "valence_spin_splitting_coefficient_α_eV_Å": 0, "conduction_spin_splitting_meV": 0, "conduction_spin_splitting_coefficient_α_eV_Å": 0}, "ground_state": {"method": "r²SCAN+rVV10", "program": "dft", "energy_above_hull_meV_per_atom": 27, "magnetic_order": "none"}, "notes_on_the_results": {"notes": ["Without the coupling, neither edge is a threefold level that lies clear of the other bands, so no split-off energy is given."]}, "run_times": {"this_property": ["r²SCAN single point (16 atoms, 24 k-points): 11 s on 4 vCPUs (AMD EPYC).", "r²SCAN single point (16 atoms, 90 k-points): 11 s on 16 vCPUs (AMD EPYC).", "r²SCAN single point with band energies, 2 runs (16 atoms, 24 k-points): 10 s (bands at 34 k-points) and 14 s (bands at 71 k-points) on 16 vCPUs (AMD EPYC).", "r²SCAN single point with band energies (16 atoms, 24 k-points, bands at 9 k-points): 16 s on 4 vCPUs (AMD EPYC).", "r²SCAN+SOC single point with band energies (16 atoms, 24 k-points, with a search for the band edges over many further k-points): 20 s on 16 vCPUs (AMD EPYC).", "Together these used 16 vCPU-minutes."]}}